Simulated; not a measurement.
{"material": "amorphous Al₀.₉Ti₀.₁O₁.₅₅ on monolayer WS₂", "family": "amorphous insulators on monolayer channels", "design": {"channel": "WS2", "host": "Al", "guest": "Ti", "share": 0.1, "nitrogen": 0}, "what": "one cell of amorphous Al₀.₉Ti₀.₁O₁.₅₅", "formula": "Al44Ti5O76", "method": "Quenched from the melt with the learned potential PET-MAD, which also gave the vibrations, and relaxed with its cell in r²SCAN (our DFT code). The gap with vibrations is from one snapshot, so its difference from the gap at rest is noisy. A gap is at Γ. It passes over one filled level for every 20 anions, and up to as many empty ones that are spread over fewer than ten atoms. The number of empty levels that are passed over is 4 in r²SCAN, 4 in HSE06, and in dielectric-dependent PBE0 2 at rest and 4 in the snapshot. So those four gaps may not all end on the same level. With 2 empty levels passed over in each, and the same filled ones, the gaps would be 3.69, 5.04, 6.76 and 6.43 eV. Our DFT code is version 0.2.0, and VASP is version 6.6.1, in our patched build r10. PET-MAD gives forces in two ways, as the gradient of its energy and by a quicker direct prediction, which needn't agree with it. This cell was quenched with the gradient, and the glasses in the method's own check against measurements with the direct forces. The optical permittivity is from r²SCAN in VASP.", "check_against_measurements": {"summary": "This method failed its check, against 20 barriers for holes by photoemission on MoS₂ and WS₂ of one or more layers. A change of insulator was 1.31 eV off (root mean square), where 0.5 was allowed and predicting no change gives 1.28. The values were 1.0 eV off, and the worst, one each of TiO₂ and ZnO, 2.5 eV. Three changes of channel on silica were 0.95 eV off, against 0.57. Six conduction edges by internal photoemission were from 0.4 eV too low to 1.4 eV too high. These figures are from before hydrogen was tethered to the anions in the melt. The channel's gap, which the barrier for electrons subtracts, is unchecked, as are the density, the permittivity and the bonds.", "properties": {}}, "caveats": ["By our own rule, a cell is partly crystallised if its cations' strongest Bragg peak is over half a perfect crystal's. Glassy ones have 0.15 to 0.4 of it, and some lie between.", "The hybrid's gaps of these glasses can miss those of real films by about 2 eV either way. Silica's is 9.9 eV against a measured 8.9 (Afanas'ev and Stesmans, 2000)."], "quench_ps": 13.8, "partly_crystallised": false, "density_g_cm3": 3.057, "optical_permittivity_zz": 2.93, "gap_ev": {"r2scan": 3.798, "hse06": 5.134, "dielectric_dependent_pbe0": 6.761, "dielectric_dependent_pbe0_with_vibrations": 6.601}, "cations": {"Al": {"anions_around": 4.455, "median_bond_angstrom": 1.802}, "Ti": {"anions_around": 5.2, "median_bond_angstrom": 1.942}}, "largest_force_left_ev_angstrom": 0.039, "structure_from_learned_potential": {"lattice_angstrom": [[11.327, 0.0, 0.0], [0.0, 11.327, 0.0], [0.0, 0.0, 11.327]], "sites_fractional": [["O", 0.6139, 0.3953, 0.577], ["O", 0.1065, 0.0574, 0.3234], ["O", 0.4214, 0.5976, 0.9978], ["O", 0.4788, 0.229, 0.7366], ["Al", 0.1281, 0.5813, 0.472], ["O", 0.912, 0.2847, 0.8517], ["Al", 0.951, 0.263, 0.7061], ["O", 0.6643, 0.8034, 0.6137], ["Al", 0.455, 0.3438, 0.1673], ["O", 0.8823, 0.641, 0.7902], ["O", 0.684, 0.0469, 0.2604], ["O", 0.7133, 0.9336, 0.4452], ["Al", 0.5386, 0.6765, 0.0657], ["O", 0.558, 0.2972, 0.2677], ["Al", 0.3588, 0.0895, 0.1791], ["O", 0.1175, 0.9814, 0.8729], ["Al", 0.6706, 0.3603, 0.9521], ["Al", 0.5887, 0.7331, 0.7319], ["Al", 0.5572, 0.354, 0.7146], ["Al", 0.2262, 0.0421, 0.4329], ["Al", 0.366, 0.1808, 0.8198], ["Ti", 0.8806, 0.3799, 0.2595], ["Al", 0.5501, 0.3485, 0.4365], ["Al", 0.2749, 0.3328, 0.5213], ["O", 0.0888, 0.7441, 0.9013], ["Al", 0.738, 0.9188, 0.7043], ["Al", 0.2214, 0.2853, 0.0455], ["O", 0.258, 0.8525, 0.6946], ["Al", 0.9821, 0.1515, 0.318], ["O", 0.8003, 0.2532, 0.2399], ["O", 0.5571, 0.5078, 0.3892], ["Al", 0.8162, 0.9915, 0.3424], ["O", 0.9637, 0.5989, 0.0463], ["O", 0.1115, 0.1794, 0.0347], ["O", 0.9736, 0.6383, 0.466], ["O", 0.1003, 0.3058, 0.6799], ["Al", 0.133, 0.8359, 0.5987], ["Al", 0.9412, 0.6229, 0.6334], ["O", 0.5728, 0.6112, 0.2035], ["O", 0.2149, 0.7099, 0.5261], ["O", 0.146, 0.5885, 0.3053], ["O", 0.7975, 0.5269, 0.2007], ["Al", 0.1356, 0.026, 0.0232], ["Al", 0.9601, 0.7703, 0.8188], ["O", 0.0494, 0.9183, 0.0988], ["O", 0.3667, 0.4573, 0.2374], ["O", 0.4684, 0.764, 0.4694], ["O", 0.2635, 0.5798, 0.825], ["O", 0.1927, 0.4325, 0.4324], ["O", 0.8736, 0.1124, 0.4263], ["O", 0.0761, 0.539, 0.6327], ["Al", 0.241, 0.7019, 0.9302], ["Al", 0.8884, 0.9591, 0.0747], ["O", 0.8441, 0.2799, 0.5958], ["O", 0.0138, 0.305, 0.313], ["O", 0.1236, 0.9858, 0.5525], ["O", 0.4086, 0.3125, 0.4608], ["O", 0.7315, 0.9282, 0.0776], ["O", 0.275, 0.9992, 0.0843], ["Ti", 0.633, 0.806, 0.4408], ["O", 0.9946, 0.1139, 0.7026], ["Al", 0.0431, 0.4678, 0.0339], ["Al", 0.0523, 0.9125, 0.2671], ["Ti", 0.8939, 0.2343, 0.9952], ["O", 0.5165, 0.8326, 0.0608], ["Al", 0.9725, 0.0212, 0.8222], ["O", 0.2925, 0.4415, 0.6443], ["O", 0.7475, 0.699, 0.3693], ["Al", 0.767, 0.4075, 0.5468], ["O", 0.6944, 0.6853, 0.0271], ["O", 0.6542, 0.852, 0.8276], ["O", 0.7343, 0.0592, 0.6534], ["O", 0.2127, 0.1855, 0.5096], ["O", 0.9139, 0.0657, 0.9616], ["O", 0.3152, 0.3156, 0.9198], ["O", 0.4685, 0.4612, 0.7898], ["Ti", 0.3823, 0.8616, 0.3468], ["O", 0.4895, 0.0436, 0.111], ["Al", 0.769, 0.1508, 0.539], ["Al", 0.4073, 0.938, 0.0049], ["Al", 0.6687, 0.1935, 0.2935], ["Al", 0.268, 0.9559, 0.8113], ["O", 0.4393, 0.6958, 0.6832], ["O", 0.8807, 0.9058, 0.7748], ["O", 0.7854, 0.4432, 0.3958], ["Al", 0.7276, 0.8213, 0.9634], ["Al", 0.4159, 0.454, 0.9337], ["O", 0.0121, 0.7662, 0.6629], ["Al", 0.9098, 0.7279, 0.3536], ["O", 0.7708, 0.4801, 0.9526], ["O", 0.7387, 0.2369, 0.012], ["Al", 0.4528, 0.5764, 0.2943], ["O", 0.5257, 0.3796, 0.0264], ["O", 0.0875, 0.4422, 0.8902], ["O", 0.1673, 0.4147, 0.1216], ["Al", 0.7648, 0.5257, 0.7941], ["Al", 0.691, 0.5566, 0.3131], ["O", 0.8897, 0.815, 0.9794], ["Al", 0.3746, 0.5572, 0.7176], ["O", 0.3599, 0.6996, 0.277], ["O", 0.1974, 0.8482, 0.2964], ["Al", 0.8091, 0.5821, 0.0576], ["O", 0.6601, 0.2206, 0.447], ["O", 0.6398, 0.6099, 0.7914], ["Ti", 0.1507, 0.452, 0.7451], ["O", 0.9395, 0.366, 0.0924], ["Al", 0.2088, 0.7083, 0.2328], ["O", 0.9105, 0.0381, 0.2146], ["O", 0.3283, 0.9194, 0.4908], ["O", 0.187, 0.6915, 0.0819], ["Al", 0.0301, 0.7447, 0.0561], ["O", 0.8255, 0.5128, 0.6391], ["O", 0.3467, 0.0361, 0.3205], ["Al", 0.1393, 0.1268, 0.6361], ["Al", 0.2088, 0.4487, 0.274], ["O", 0.3903, 0.0393, 0.8848], ["O", 0.6847, 0.3701, 0.7978], ["O", 0.5414, 0.87, 0.2961], ["Al", 0.5998, 0.949, 0.1662], ["O", 0.2509, 0.1082, 0.7405], ["O", 0.3193, 0.8363, 0.9162], ["O", 0.9291, 0.8816, 0.375], ["O", 0.3362, 0.2409, 0.1481], ["O", 0.9898, 0.7513, 0.2179], ["Al", 0.3519, 0.7858, 0.5802]]}, "structure_after_r2scan": {"lattice_angstrom": [[11.167, -0.0, 0.011], [-0.0, 11.279, -0.164], [0.011, -0.164, 11.4]], "sites_fractional": [["O", 0.61, 0.3965, 0.5756], ["O", 0.1028, 0.0655, 0.3217], ["O", 0.413, 0.602, 0.9975], ["O", 0.4814, 0.2252, 0.7344], ["Al", 0.1273, 0.5796, 0.4709], ["O", 0.9103, 0.2782, 0.8558], ["Al", 0.946, 0.2589, 0.7087], ["O", 0.6651, 0.8049, 0.6149], ["Al", 0.4604, 0.347, 0.1657], ["O", 0.8875, 0.6384, 0.7904], ["O", 0.6852, 0.0446, 0.2633], ["O", 0.7071, 0.9433, 0.4525], ["Al", 0.5342, 0.677, 0.0697], ["O", 0.5704, 0.3025, 0.2609], ["Al", 0.3598, 0.0916, 0.1818], ["O", 0.1174, 0.9803, 0.874], ["Al", 0.6705, 0.3634, 0.948], ["Al", 0.5883, 0.7334, 0.73], ["Al", 0.5582, 0.3515, 0.7126], ["Al", 0.2224, 0.0416, 0.4299], ["Al", 0.368, 0.1794, 0.8189], ["Ti", 0.8846, 0.3817, 0.2579], ["Al", 0.551, 0.3507, 0.4321], ["Al", 0.2767, 0.3319, 0.5151], ["O", 0.0934, 0.7412, 0.9029], ["Al", 0.7358, 0.9222, 0.7089], ["Al", 0.2242, 0.2829, 0.0456], ["O", 0.2602, 0.8546, 0.6904], ["Al", 0.9739, 0.1583, 0.3154], ["O", 0.8205, 0.2385, 0.242], ["O", 0.556, 0.5107, 0.3902], ["Al", 0.815, 0.9878, 0.3481], ["O", 0.9646, 0.5996, 0.0489], ["O", 0.1115, 0.1781, 0.0372], ["O", 0.9722, 0.6379, 0.4666], ["O", 0.096, 0.3034, 0.6799], ["Al", 0.1323, 0.8368, 0.5965], ["Al", 0.9414, 0.6232, 0.6333], ["O", 0.5705, 0.6107, 0.2043], ["O", 0.2146, 0.7095, 0.5226], ["O", 0.1417, 0.5872, 0.3049], ["O", 0.7971, 0.5256, 0.2005], ["Al", 0.1355, 0.0242, 0.0246], ["Al", 0.964, 0.7701, 0.8212], ["O", 0.0506, 0.9157, 0.0968], ["O", 0.3678, 0.459, 0.2373], ["O", 0.4712, 0.7596, 0.4665], ["O", 0.2648, 0.5759, 0.8245], ["O", 0.196, 0.4339, 0.4298], ["O", 0.8735, 0.1132, 0.4284], ["O", 0.0771, 0.5372, 0.629], ["Al", 0.2487, 0.6991, 0.9351], ["Al", 0.8868, 0.955, 0.0744], ["O", 0.8404, 0.2783, 0.5978], ["O", 0.0197, 0.3137, 0.3123], ["O", 0.1231, 0.985, 0.5487], ["O", 0.408, 0.309, 0.4463], ["O", 0.7285, 0.9271, 0.0752], ["O", 0.276, 0.9996, 0.0857], ["Ti", 0.6333, 0.8091, 0.4429], ["O", 0.994, 0.1104, 0.7046], ["Al", 0.0442, 0.4682, 0.0313], ["Al", 0.0459, 0.9174, 0.2678], ["Ti", 0.8904, 0.2331, 0.9986], ["O", 0.512, 0.8327, 0.0651], ["Al", 0.972, 0.023, 0.825], ["O", 0.2944, 0.437, 0.6415], ["O", 0.7477, 0.7008, 0.3694], ["Al", 0.7661, 0.4049, 0.544], ["O", 0.6913, 0.6853, 0.0297], ["O", 0.6491, 0.8544, 0.8286], ["O", 0.7327, 0.0623, 0.6585], ["O", 0.2141, 0.185, 0.5114], ["O", 0.9121, 0.0644, 0.9665], ["O", 0.3158, 0.3137, 0.9198], ["O", 0.4694, 0.4595, 0.7909], ["Ti", 0.382, 0.8642, 0.346], ["O", 0.4923, 0.0464, 0.1131], ["Al", 0.764, 0.1469, 0.5397], ["Al", 0.4087, 0.9399, 0.0045], ["Al", 0.6766, 0.194, 0.2909], ["Al", 0.2694, 0.9548, 0.8113], ["O", 0.4391, 0.692, 0.6786], ["O", 0.8786, 0.9055, 0.7797], ["O", 0.7838, 0.4395, 0.3927], ["Al", 0.7242, 0.8179, 0.961], ["Al", 0.411, 0.4555, 0.9323], ["O", 0.0134, 0.7671, 0.665], ["Al", 0.912, 0.7279, 0.3559], ["O", 0.7733, 0.4821, 0.9504], ["O", 0.7331, 0.2418, 0.015], ["Al", 0.4505, 0.5808, 0.298], ["O", 0.5248, 0.3859, 0.0241], ["O", 0.0836, 0.4432, 0.8861], ["O", 0.1691, 0.4157, 0.1179], ["Al", 0.7664, 0.5268, 0.7928], ["Al", 0.6898, 0.5569, 0.3129], ["O", 0.8889, 0.8118, 0.9784], ["Al", 0.3764, 0.554, 0.7165], ["O", 0.3549, 0.7022, 0.2786], ["O", 0.1928, 0.854, 0.3017], ["Al", 0.8083, 0.5833, 0.0596], ["O", 0.6614, 0.2218, 0.4438], ["O", 0.6417, 0.6138, 0.792], ["Ti", 0.149, 0.4511, 0.7423], ["O", 0.9404, 0.3674, 0.0925], ["Al", 0.2, 0.7111, 0.2368], ["O", 0.9104, 0.0236, 0.2195], ["O", 0.3328, 0.9198, 0.4899], ["O", 0.1892, 0.6941, 0.0849], ["Al", 0.0331, 0.7454, 0.0549], ["O", 0.823, 0.5144, 0.6354], ["O", 0.3465, 0.0369, 0.3206], ["Al", 0.1399, 0.1271, 0.6361], ["Al", 0.2083, 0.4479, 0.2721], ["O", 0.3922, 0.0408, 0.8861], ["O", 0.6877, 0.3701, 0.7944], ["O", 0.5443, 0.8679, 0.2968], ["Al", 0.5989, 0.9473, 0.1678], ["O", 0.2507, 0.1061, 0.7412], ["O", 0.3222, 0.8363, 0.913], ["O", 0.9286, 0.8808, 0.3835], ["O", 0.3396, 0.2424, 0.148], ["O", 0.9916, 0.7534, 0.2197], ["Al", 0.3535, 0.7834, 0.5769]]}, "run_times": ["r²SCAN and HSE06 on the channel in our DFT code, 2 runs (3 to 12 atoms): 22 to 28 s each on 16 vCPUs (AMD EPYC, Intel Xeon).", "melt and quench of the film with PET-MAD, 16 runs (142 atoms): 2,288 to 2,883 s each on 4 vCPUs (AMD EPYC).", "relaxation of the sheet on the film with PET-MAD and D3, 16 runs (178 atoms): 428 to 734 s each on 4 vCPUs (AMD EPYC).", "r²SCAN+rVV10 relaxation of the stack in our DFT code, 16 runs (178 atoms): 55 to 167 s each on 16 vCPUs (AMD EPYC, Intel Xeon).", "melt, quench and vibrations of the glass with PET-MAD, on its energy's gradient, 6 runs (125 atoms): 5,654 to 5,824 s each on 4 vCPUs (AMD EPYC).", "r²SCAN relaxation of the glass in our DFT code, 6 runs (125 atoms): 121 to 263 s each on 16 vCPUs (AMD EPYC, Intel Xeon).", "levels of the glass in our DFT code, once with HSE06 and twice with dielectric-dependent PBE0, 6 runs (125 atoms): 168 to 220 s each on 16 vCPUs (AMD EPYC)."]}